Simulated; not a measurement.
{"formula": "HfZr3Mn8", "space_group": "R3m", "property": "Bader charges", "method": {"name": "r²SCAN, with Bader's analysis of the density", "program": "our DFT code", "known_error": "In our tests on over 100 crystals, our DFT code's and VASP's mean charges of an element differed by 0.01 e in the median, and by about 0.3 e at most, in perchlorates, where our DFT code's match a calculation with all the electrons."}, "notes": ["Sites are numbered by element in the order of the structure's list, and are given only where an element's atoms differ by 0.05 e or more.", "A Bader charge is not an oxidation state: in a salt it's usually smaller, and in an alloy it also counts how the atoms share the space.", "Our own script averages the atoms' charges, and gives any maximum of the density on a bond between two like atoms of a non-metal or metalloid to those atoms.", "Electrons between the atoms, as in an electride, count as an atom's unless the density has a maximum there.", "The values leave out spin–orbit coupling.", "The remaining notes are on the crystal's structure and ground state.", "r²SCAN can give a metal moments that are too large, or that the real one lacks, and can choose the wrong order.", "r²SCAN's large moments on Mn made several metals' volumes over 5% too large in our tests."], "caution": "The crystal's structure or ground state is in some doubt; see the notes after the results.", "values": {"mean_charges_e": {"Hf": 1.11, "Zr": 1.17, "Mn": -0.58}, "charges_of_unlike_sites_e": {"Mn1": -0.56, "Mn2": -0.58, "Mn3": -0.57, "Mn4": -0.59}, "mean_basin_volumes_Å3": {"Hf": 16.5, "Zr": 16.0, "Mn": 16.5}}, "structure": {"cell": {"a": 5.174, "c": 25.456}, "sites": [["Hf", "3a", 0, 0, 0], ["Zr", "3a", 0, 0, 0.1234], ["Zr", "3a", 0, 0, 0.4996], ["Zr", "3a", 0, 0, 0.624], ["Mn", "3a", 0, 0, 0.3123], ["Mn", "3a", 0, 0, 0.8109], ["Mn", "9b", 0.1663, 0.8337, 0.8954], ["Mn", "9b", 0.1667, 0.8333, 0.3944]], "relaxed_in": "r²SCAN", "starting_structure": "a calculated one from the Alexandria database"}, "ground_state": {"method": "r²SCAN", "program": "our DFT code", "energy_above_hull_meV_per_atom": 35, "magnetic_order": "ferrimagnetic", "kind_of_order_is_decided_in_this_method": false}, "notes_on_the_results": {"notes": ["The remaining notes are on the crystal's structure and ground state.", "The magnetic order is undecided, since the lowest states are too close to rank with confidence.", "In its magnetic order, a distortion strains the crystal by up to 1.7% and shifts atoms by up to 0.10 Å, which is averaged out in the structure that is given."]}, "run_times": {"this_property": ["Our DFT code, r²SCAN single point with Bader charges (12 atoms, 480 k-points, spin-polarised): 2.1 min on 16 vCPUs (AMD EPYC)."]}}